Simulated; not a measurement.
{"formula": "CsNaIrCl6", "space_group": "P312", "property": "band gap", "method": {"name": "HSE06, without phonons or spin–orbit coupling", "program": "The DFT code (and the DFT code for the ground state's spin–orbit coupling)", "known_error": "In our one test on a magnet of a 4d or 5d metal HSE06's gap was about 2 eV wider than the measured one, and in 44 magnetic insulators of 3d metals it missed by 0.7 eV on average."}, "notes": ["Whether the gap is direct is judged in the zone of the magnetic cell, which is twice as large as the crystal's primitive cell and folds its bands.", "HSE06 with spin–orbit coupling isn't set up here for magnets.", "Spin–orbit coupling, which is left out, may change this gap.", "An atomic sphere holds only a third to three quarters of a 4d or 5d ion's spin.", "The remaining notes are on the crystal's structure and ground state.", "The ground state's two gaps alone don't show whether spin–orbit coupling has inverted the bands.", "The magnetic orders were compared without spin–orbit coupling, which is strong on Ir, and can change which is lowest.", "r²SCAN+rVV10 can choose the wrong magnetic order, or give one to a crystal that really has none."], "structure": {"cell": {"a": 6.693, "c": 7.473}, "sites": [["Cs", "1a", 0, 0, 0], ["Na", "1d", "1/3", "2/3", 0.5], ["Ir", "1f", "2/3", "1/3", 0.5], ["Cl", "6l", 0.3846, 0.0471, 0.68]], "relaxed_in": "r²SCAN+rVV10", "starting_structure": "a calculated one from the Alexandria database"}, "values": {"band_gap_eV": 1.42, "gap_type": "indirect, but nearly direct", "least_direct_gap_eV": 1.43, "band_gap_with_spin_orbit_eV": null, "sizes_of_the_largest_moments_within_atomic_spheres_μB": {"Ir": 0.61}}, "ground_state": {"method": "r²SCAN+rVV10", "program": "The DFT code, and the DFT code for spin–orbit coupling, in r²SCAN's locally collinear form", "energy_above_hull_meV_per_atom": 86, "band_gap_eV": 0.28, "band_gap_with_spin_orbit_eV": 0.54, "magnetic_order": "antiferromagnetic"}, "notes_on_the_results": {"notes": ["The remaining notes are on the crystal's structure and ground state.", "Spin–orbit coupling takes the ground state's largest spin moment from 0.56 to 0.11 μB.", "The two runs' gaps are 0.54 eV with the coupling and 0.30 eV without it. The gap with the coupling is given as it stands, so its difference from the ground state's own gap includes the change of PAW data. The spins' common axis was held where it started, and another may be lower in energy.", "With spin–orbit coupling, Ir's spin density can point many ways within each atom, and r²SCAN has no unique form for that. The run with it takes the locally collinear form, which follows the spin's direction at each point. The gap and Ir's spin can depend strongly on that choice, and on the code. The projected form, which is the DFT code's default and takes only the spin along one axis, tends to give narrower gaps, and the multicollinear form wider ones. None is known to be the most accurate."]}, "run_times": {"this_property": ["HSE06 single point with band energies, 2 runs (18 atoms, 12 k-points, spin-polarised): 2.0 min (bands at 3 k-points) and 2.9 min (bands at 5 k-points) on 16 vCPUs (Intel Xeon)."]}}